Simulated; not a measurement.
{"series": "Loss of H from SeHZ as a radical, in the gas", "what_changes": "the ligand Z, which stays", "about": "These values are gathered from the members' own records, and the series may have further members that aren't given here. A pair of members is compared in the methods that have both. The methods disagree on it if two put it in opposite orders, each by more than any stated margin, and it's otherwise too close to tell if one is within that margin. Signs are counted likewise. A percentage is null where the mean size is within the margin. Agreement between methods doesn't show that they're right.", "quantities": [{"quantity": "the reaction's enthalpy at 298 K, in kJ/mol", "methods_and_checks": ["Single points, in Gaussian bases, on PBE0-D3(BJ) structures, with shared vibrational and spin–orbit terms. CCSD(T) is in a triple-zeta basis, with MP2's correction to quadruple zeta. A member may never have been made. The check that follows covers only the members that are marked as within it. On 36 measured main-group bond enthalpies (nearly all to H, halogens or alkyls, and none of them to Ga or In), ωB97M-V is off by a mean of 10 kJ/mol (3.1%), and passes the marks that were set beforehand."], "members": [{"member": "SeH2 (Z = H)", "note": "It's within the check.", "ωB97M-V": 322.4, "PBE0-D3(BJ)": 319.9, "r²SCAN-D4": 323.8, "ωB97M(2)": 328.3, "CCSD(T)": 328.1}, {"member": "SeHMe (Z = Me)", "note": "It's within the check.", "ωB97M-V": 309.3, "PBE0-D3(BJ)": 305.6, "r²SCAN-D4": 308.7, "ωB97M(2)": 315.5, "CCSD(T)": 315.8}, {"member": "SeHCl (Z = Cl)", "note": "It's within the check.", "ωB97M-V": 294.9, "PBE0-D3(BJ)": 289.3, "r²SCAN-D4": 291.2, "ωB97M(2)": 299.3, "CCSD(T)": 300.2}], "agreement": {"margin": 4.0, "all methods": {"on_each_member's_sign": {"agree": 3, "disagree": 0}, "on_each_pair's_order": {"agree": 3, "disagree": 0}}, "PBE0-D3(BJ) against ωB97M-V": {"on_each_member's_sign": {"agree": 3, "disagree": 0}, "on_each_pair's_order": {"agree": 3, "disagree": 0}, "mean_difference": -3.93, "mean_absolute_difference_as_percent_of_the_mean_size": 1.3, "mean_absolute_difference_in_changes_between_members_as_percent_of_their_mean_size": 11.3}, "r²SCAN-D4 against ωB97M-V": {"on_each_member's_sign": {"agree": 3, "disagree": 0}, "on_each_pair's_order": {"agree": 3, "disagree": 0}, "mean_difference": -0.967, "mean_absolute_difference_as_percent_of_the_mean_size": 0.6, "mean_absolute_difference_in_changes_between_members_as_percent_of_their_mean_size": 18.5}, "ωB97M(2) against ωB97M-V": {"on_each_member's_sign": {"agree": 3, "disagree": 0}, "on_each_pair's_order": {"agree": 3, "disagree": 0}, "mean_difference": 5.5, "mean_absolute_difference_as_percent_of_the_mean_size": 1.8, "mean_absolute_difference_in_changes_between_members_as_percent_of_their_mean_size": 6.5}, "CCSD(T) against ωB97M-V": {"on_each_member's_sign": {"agree": 3, "disagree": 0}, "on_each_pair's_order": {"agree": 3, "disagree": 0}, "mean_difference": 5.83, "mean_absolute_difference_as_percent_of_the_mean_size": 1.9, "mean_absolute_difference_in_changes_between_members_as_percent_of_their_mean_size": 4.4}}}, {"quantity": "the length of the bond that breaks, in Å", "methods_and_checks": ["Relaxed in PBE0-D3(BJ), in the DFT code. On 33 measured gas-phase bond lengths, PBE0-D3(BJ) is off by a mean of 0.009 Å (0.5%), and passes the marks that were set beforehand."], "members": [{"member": "SeH2 (Z = H)", "PBE0-D3(BJ)": 1.464}, {"member": "SeHMe (Z = Me)", "PBE0-D3(BJ)": 1.466}, {"member": "SeHCl (Z = Cl)", "PBE0-D3(BJ)": 1.469}]}]}